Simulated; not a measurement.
{"formula": "Hf7TiO16", "space_group": "P-1", "property": "surface energy and band edges", "of": {"face": "(1 1 1)", "termination": "4 O, with 4 O at 0.36 Å and 4 O at 0.52 Å beneath it as cut"}, "method": {"name": "r²SCAN on a slab", "program": "dft", "known_error": "In our r²SCAN tests on ten faces, ionisation energies were 0.8 eV too low on average and up to 1.7 (MgO and ZnO), and seven faces' affinities 0.4 eV off on average and up to 1.2; the surface energy is untested."}, "notes": ["The band edges are the crystal's own, and leave out the face's states in the gap.", "The cut breaks 12.7 Hf–O (2.02 to 2.27 Å) and 1.2 Ti–O (2.12 Å) bonds per nm², for the two new faces together.", "The slab is bare and stoichiometric. A learned potential (PET-OMat) chose its cut and starting positions, from which r²SCAN relaxed it, with its middle held. A reconstruction may have been missed.", "The values leave out spin–orbit coupling.", "The remaining notes are on the crystal's structure and ground state.", "In a wide-gap oxide of Ti, V, Nb, Ta, Mo or W, the gap in r²SCAN is typically 0 to 15% below the measured edge of absorption, by our tests."], "values": {"surface_energy_J_per_m2": 1.19, "ionisation_energy_eV": 7.2, "electron_affinity_eV": 3.9, "gap_at_face_eV": 2.84, "filled_surface_states_above_valence_top_eV": 0.35, "empty_surface_states_below_conduction_bottom_eV": 0.11, "tensile_surface_stress_averaged_over_directions_N_per_m": 3.3, "outer_atoms_move_out_from_slab_middle_A": {"O": {"least": -0.01, "greatest": 0.1}}}, "structure": {"cell": {"a": 8.411, "b": 8.476, "c": 9.424, "alpha": 111.07, "beta": 107.69, "gamma": 104.98}, "sites": [["Hf", "2i", 0.1209, 0.3688, 0.0363], ["Hf", "2i", 0.124, 0.8671, 0.5358], ["Hf", "2i", 0.1643, 0.1606, 0.2839], ["Hf", "2i", 0.3313, 0.8396, 0.2135], ["Hf", "2i", 0.3337, 0.3446, 0.7198], ["Hf", "2i", 0.3742, 0.1289, 0.9658], ["Hf", "2i", 0.3745, 0.6322, 0.4668], ["Ti", "2i", 0.1717, 0.6536, 0.778], ["O", "2i", 0.0878, 0.8821, 0.1413], ["O", "2i", 0.0891, 0.3914, 0.6436], ["O", "2i", 0.0993, 0.3963, 0.266], ["O", "2i", 0.1119, 0.9006, 0.7664], ["O", "2i", 0.1325, 0.0999, 0.4898], ["O", "2i", 0.1333, 0.595, 0.9847], ["O", "2i", 0.2387, 0.6975, 0.6185], ["O", "2i", 0.244, 0.2041, 0.1148], ["O", "2i", 0.2573, 0.7997, 0.391], ["O", "2i", 0.2608, 0.303, 0.8926], ["O", "2i", 0.3617, 0.8979, 0.0081], ["O", "2i", 0.3671, 0.4058, 0.5154], ["O", "2i", 0.3897, 0.1007, 0.7346], ["O", "2i", 0.3894, 0.6017, 0.2362], ["O", "2i", 0.4049, 0.6212, 0.8593], ["O", "2i", 0.4131, 0.1202, 0.3599]], "relaxed_in": "r²SCAN", "starting_structure": "an ordered model of a disordered alloy, made by putting other elements into a structure from the Materials Project or the Crystallography Open Database and relaxing it with the learned potential PET-OMat", "slab": {"atoms": 288, "thickness_A": 18.8, "surface_cell": {"a": 13.39, "b": 14.41, "gamma": 64.0}}}, "ground_state": {"method": "r²SCAN", "program": "dft", "energy_above_hull_meV_per_atom": 16, "magnetic_order": "none"}, "notes_on_the_results": {"notes": ["HSE06 wasn't run on this slab, and so gives no band edges, but it gives the crystal a gap of 4.57 eV."]}, "run_times": {"this_property": ["The learned potential PET-OMat, first guess at the structure, which DFT may not use (48 atoms): 20 s on 4 vCPUs (AMD EPYC).", "The learned potential PET-OMat, screening and relaxations of candidate slabs, 4 runs: from 2.6 min (at most 128 atoms, 1 face) to 11 min (at most 200 atoms, 8 faces) on 16 vCPUs (AMD EPYC), summing to 22 min.", "r²SCAN relaxation in a fixed cell, 7 runs (4 k-points, cell with vacuum): from 83 s (96 atoms, 7 steps) to 12 min (288 atoms, 6 steps) on 16 vCPUs (AMD EPYC), summing to 29 min.", "r²SCAN single point, 14 runs: from 23 s (48 atoms, 36 k-points) to 7.4 min (288 atoms, 4 k-points, cell with vacuum) on 16 vCPUs (AMD EPYC), summing to 29 min.", "r²SCAN single point with band energies, 5 runs: from 13 s (48 atoms, 12 k-points, bands at 1 k-point) to 17 min (288 atoms, 4 k-points, bands at 14 k-points, cell with vacuum) on 16 vCPUs (AMD EPYC), summing to 28 min.", "HSE06 single point with band energies (48 atoms, 12 k-points, bands at 2 k-points): 79 s on 32 vCPUs (AMD EPYC).", "HSE06 single point, 2 runs (96 atoms, 4 k-points, cell with vacuum): 49 min to 7.4 h each on 32 vCPUs (AMD EPYC).", "Together these used 291 vCPU-hours.", "These runs were for 4 cuts of its faces together."]}}